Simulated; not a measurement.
{"formula": "ScCuAl", "space_group": "P-62m", "property": "plasma frequency and Fermi velocity", "method": {"name": "r²SCAN", "program": "The DFT code and BoltzTraP2 26.3.1", "known_error": "In our tests on 28 metals, its plasma frequencies missed the measured ones by 13% in the median and were mostly too high, most of all in the magnets Fe and FeSn, at 1.7 and 2.6 times the measured."}, "notes": ["BoltzTraP2 interpolated the bands from 294 irreducible k-points. The sums over the Fermi surface are at 300 K, without spin–orbit coupling. The plasma frequency is Drude's, unscreened. All electrons are taken to have one mean free path λ, which isn't calculated. Correlations that make electrons heavier are left out."], "caution": "The crystal's structure or ground state is in some doubt; see the notes after the results.", "values": {"plasma_frequency_eV": 3.85, "rms_fermi_velocity_1e5_m_per_s": 5.21, "resistivity_times_mean_free_path_1e-16_ohm_m2": 18.0, "lowest_plasma_frequency_eV": 2.42, "highest_plasma_frequency_eV": 5.72, "resistivity_times_mean_free_path_along_best_axis_1e-16_ohm_m2": 8.48, "resistivity_times_mean_free_path_along_worst_axis_1e-16_ohm_m2": 40.7}, "structure": {"cell": {"a": 6.935, "c": 3.563}, "sites": [["Sc", "3f", 0.4102, 0, 0], ["Cu", "1a", 0, 0, 0], ["Cu", "2d", "1/3", "2/3", 0.5], ["Al", "3g", 0.7491, 0, 0.5]], "relaxed_in": "r²SCAN", "starting_structure": "a calculated one from the Alexandria database"}, "ground_state": {"method": "r²SCAN", "program": "dft", "energy_above_hull_meV_per_atom": 0, "magnetic_order": "none"}, "notes_on_the_results": {"notes": ["The plasma frequency is 2.42 eV in the ab plane and 5.72 along c, with a root mean square of 3.85. On their own k-mesh, these sums have 0.34 states per eV and atom at the Fermi level.", "The resistivity times λ is 40.7 × 10⁻¹⁶ Ω m² in the ab plane and 8.48 along c, with a harmonic mean of 18.0.", "The remaining notes are on the crystal's structure and ground state.", "Learned potentials relaxed some other structures of this formula and put them higher, and DFT didn't calculate them, so one may still be lower."]}, "run_times": {"this_property": ["r²SCAN single point with band energies, 2 runs (9 atoms, 396 k-points): 19 s (bands at 56 k-points) and 26 s (bands at 140 k-points) on 4 vCPUs (AMD EPYC).", "r²SCAN single point with band energies, 3 runs (9 atoms, 396 k-points): from 14 s to 16 s (both of those: bands at 320 k-points) on 16 vCPUs (AMD EPYC), summing to 45 s.", "BoltzTraP2, band interpolation and Boltzmann transport, 3 runs (9 atoms, 6 bands): from 6 s (56 irreducible k-points) to 6 s (294 irreducible k-points) on 4 vCPUs (Intel Xeon), summing to 18 s.", "Together these used 16 vCPU-minutes."]}}